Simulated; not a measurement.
{"formula": "RbF", "space_group": "Pm-3m", "property": "spin–orbit splittings at the band edges", "method": {"name": "r²SCAN with spin–orbit coupling", "program": "dft", "known_error": "In our tests on 11 semiconductors with no atom heavier than tellurium, r²SCAN's split-off energies were typically 5% under the measured ones (in Carrier and Wei, arXiv:cond-mat/0403409), while its gaps are usually too narrow, and its spin splittings have had only one test against measurement (Sakano et al., arXiv:1205.3005)."}, "notes": ["The bands, and so the gap, were made self-consistent with spin–orbit coupling, with no atom moved.", "The crystal has an inversion, which with time reversal keeps every level twofold, so no band's spins are split.", "The remaining notes are on the crystal's structure and ground state.", "A real form can lie above another if it is made at high pressure or temperature. DFT can also misrank two forms, as r²SCAN puts rutile above anatase, and hcp Co above bcc.", "The gap of a halide in r²SCAN is typically 25 to 35% too narrow, by our tests."], "values": {"r²SCAN_gap_without_the_coupling_eV": 7.27, "r²SCAN_gap_with_the_coupling_eV": 7.24, "valence_top_at": "Γ", "conduction_bottom_at": "Γ", "valence_split_off_energy_eV": 0.092, "valence_spin_splitting_meV": 0, "valence_spin_splitting_coefficient_α_eV_Å": 0, "conduction_spin_splitting_meV": 0, "conduction_spin_splitting_coefficient_α_eV_Å": 0}, "measured": ["Measured on RbF (Fm-3m): band gap 10.4 eV.", "Measured on RbF (cubic NaCl, Fm-3m): band gap 10.0 eV.", "Measured on RbF (phase not stated): band gap 10.3 eV (single crystal, direct)."], "structure": {"cell": {"a": 3.376}, "sites": [["Rb", "1a", 0, 0, 0], ["F", "1b", 0.5, 0.5, 0.5]], "relaxed_in": "r²SCAN", "starting_structure": "a calculated one from the Materials Project"}, "ground_state": {"method": "r²SCAN", "program": "dft", "energy_above_hull_meV_per_atom": 52, "magnetic_order": "none"}, "notes_on_the_results": {"notes": ["Without the coupling, the valence edge at Γ is a threefold level. With it, the edge there is fourfold, counting spins, and a twofold level lies 92 meV lower, which is the split-off energy.", "Without the coupling, the conduction edge isn't a threefold level that lies clear of the other bands, so it gets no split-off energy.", "The remaining notes are on the crystal's structure and ground state.", "The crystal lies 52 meV per atom above another structure of this formula, a measured one (COD 9008708) in space group Fm-3m."]}, "run_times": {"this_property": ["r²SCAN+SOC single point with band energies (2 atoms, 256 k-points, with a search for the band edges over many further k-points): 5 s on 4 vCPUs (AMD EPYC)."]}}